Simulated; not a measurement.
{"formula": "CsInTe2", "space_group": "C2/c", "property": "an insulator's band gap by Slater's half-occupation idea, a semilocal stand-in for GW", "method": {"name": "the DFT-1/2 method, starting from the crystal as relaxed in r²SCAN+rVV10", "program": "VASP 6.6.1; Quantum ESPRESSO 7.5 for the free atoms' tabulated potentials", "run_in": "PBEsol-1/2", "in_general": "Ferreira, Marques and Teles's method (2008) adds to PBEsol the change in an atom's potential on losing half an electron, cut off to give the widest gap. It is self-consistent, without spin–orbit coupling. Against Tran and Blaha's measured gaps (2017), ours average 0.3 eV too wide for 32 semiconductors (at worst 1.0), and too narrow for five wide-gap oxides (0.5), seven wide-gap halides (1.0), and copper(I) oxide and halides (0.9). Quantum ESPRESSO's atomic code gives that change in the potential, and VASP the levels. Our own scripts trim the change, add it to the PAW data, choose the shells and radii, and find the band edges.", "caveats": ["Its base functional and its rule for d shells were kept here partly because the alternatives overshot measured gaps further, and this crystal may have been among those compared."]}, "structure": {"cell": {"a": 12.387, "b": 12.387, "c": 18.161, "beta": 99.83}, "sites": [["Cs", "8f", 0.0354, 0.1874, 0.3966], ["Cs", "8f", 0.2158, 0.4368, 0.1125], ["In", "8f", 0.1028, 0.1871, 0.6647], ["In", "8f", 0.1463, 0.4368, 0.8334], ["Te", "4e", 0, 0.4209, 0.25], ["Te", "4e", 0, 0.9542, 0.25], ["Te", "8f", 0.0471, 0.3127, 0.9314], ["Te", "8f", 0.2042, 0.0606, 0.5679], ["Te", "8f", 0.2337, 0.188, 0.2513]], "relaxed_in": "r²SCAN+rVV10", "starting_structure": "a measured one from the Crystallography Open Database"}, "values": {"band_gap_in_PBEsol-1/2_in_eV": 2.33, "excess_of_the_least_direct_gap_over_the_band_gap_in_PBEsol-1/2_in_eV": 0}, "notes_on_the_results": {"notes": ["Band gap in PBEsol-1/2, by VASP, on the structure that r²SCAN+rVV10 gave: 2.33 eV, direct, at Γ.", "In plain PBEsol, the valence top's projection on the atoms' orbitals is 91% Te p. Half an electron was taken from Te 5p.", "The radius was scanned on a coarser k-mesh, where plain PBEsol gives a gap of 1.39 eV. With Te 5p's potential cut off at 1.81, 2.12 and 2.47 Å, the gap is 2.04, 2.29 and 2.26 eV, so 2.25 Å was taken, at the peak of a curve through those.", "With the correction, the projection is 94% Te p at the valence top, and 46% In s, 29% Te p and 16% Te s at the conduction bottom.", "Band gap in r²SCAN+rVV10 itself, by our DFT code in the ground state: 1.91 eV, direct, at Γ."]}, "run_times": {"this_calculation": ["VASP, PBEsol-1/2 ground state and band-edge search, with the coarser runs that choose the correction (32 atoms, 9 k-points): 64 min on 16 vCPUs (Intel Xeon)."]}}